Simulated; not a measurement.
{"formula": "Y4FeTe", "space_group": "Pnma", "property": "relaxed structure and formation energy", "method": {"name": "r²SCAN", "program": "dft", "known_error": "On magnetic metals in our tests, it missed measured formation enthalpies by 0.08 eV per atom and volumes by 2% on average. Its competing phases and elements may have used any of our builds. Put on one zero, their energies agreed within 0.13 meV per atom in nine of ten, but about one magnetic run in fifty ended in another state."}, "notes": ["A learned potential took the relaxation's first steps, and DFT finished it. No distortion of lower symmetry was looked for, except any that an order of spins or orbitals brings, so the crystal may be unstable against one.", "The values with spin–orbit coupling rest on a further run, with no atom moved and the spins started along c. All the others leave it out.", "The hull is built from a list of measured and predicted phases of these elements, in the same method. Most of those were relaxed by a learned potential and then loosely by DFT, which in a few left the potential's cell as it was.", "In our tests the cohesive energies of 22 transition metals missed by 0.4 eV per atom on average, and a compound carries its elements' errors in proportion.", "The states at the Fermi level are averaged over about 0.1 eV.", "A label such as Y1 counts that element's sites, in the structure's order.", "Our list of phases has no other structure of this formula, so none was compared.", "r²SCAN can give a metal moments that are too large, or that the real one lacks, and can choose the wrong order."], "structure": {"cell": {"a": 8.218, "b": 4.066, "c": 19.361}, "sites": [["Y", "4c", 0.012, 0.25, 0.0671], ["Y", "4c", 0.3585, 0.25, 0.9487], ["Y", "4c", 0.3633, 0.25, 0.1467], ["Y", "4c", 0.4517, 0.25, 0.7156], ["Fe", "4c", 0.2405, 0.25, 0.5534], ["Te", "4c", 0.2465, 0.25, 0.3112]], "relaxed_in": "r²SCAN", "before_relaxation": {"source": "a calculated one from the Alexandria database", "space_group": "Pnma", "cell": {"a": 8.198, "b": 3.981, "c": 19.346}, "sites": [["Y", "4c", 0.0055, 0.25, 0.0671], ["Y", "4c", 0.3572, 0.25, 0.9535], ["Y", "4c", 0.36, 0.25, 0.144], ["Y", "4c", 0.4565, 0.25, 0.7154], ["Fe", "4c", 0.2468, 0.25, 0.5519], ["Te", "4c", 0.2427, 0.25, 0.3108]]}}, "values": {"formation_energy_eV_per_atom": -0.466, "energy_above_hull_meV_per_atom": 71, "cohesive_energy_eV_per_atom": 4.37, "band_gap_eV": 0.0, "states_at_fermi_level_per_eV_per_atom": 0.69, "unenhanced_sommerfeld_coefficient_mJ_per_K2_per_mol_of_atoms": 1.64, "density_g_per_cm3": 5.53, "volume_Å3_per_atom": 26.96, "magnetic_order": "antiferromagnetic", "kind_of_order_is_decided_in_this_method": true, "net_moment_μB_per_formula_unit": 0.0, "formation_energy_with_spin_orbit_eV_per_atom": -0.463, "band_gap_with_spin_orbit_eV": 0.0, "states_at_fermi_level_with_spin_orbit_per_eV_per_atom": 0.69, "dimensions_of_bonding": 3, "is_polar": false, "nearest_neighbours_Å": {"Y–Fe": 2.85, "Y–Te": 3.2}, "neighbours": {"Y1": "3 Fe (2 at 2.89 and 1 at 3.23 Å), 1 Te at 3.21 Å and 8 Y at 3.27 to 3.67 Å", "Y2": "3 Fe (2 at 2.98 and 1 at 3.14 Å), 2 Te at 3.46 Å and 7 Y (2 at 3.57, 1 at 3.66 and 4 at 3.67 Å)", "Y3": "2 Fe at 2.85 Å (91° apart), 2 Te at 3.25 and 3.33 Å and 7 Y at 3.27 to 3.68 Å", "Y4": "4 Te (2 at 3.20 and 2 at 3.25 Å), 6 Y (2 at 3.53, 2 at 3.55 and 2 at 3.68 Å) and 1 Fe at 3.59 Å", "Fe": "9 Y at 2.85 to 3.59 Å", "Te": "9 Y at 3.20 to 3.46 Å"}, "lowest_mixture_of_other_formulas": [{"formula": "Y8Te3", "space_group": "C2/m", "share_of_atoms": 0.564, "formation_energy_eV_per_atom": -0.863, "structure_is_from": "the Materials Project"}, {"formula": "Y6Fe13Te", "space_group": "I4/mcm", "share_of_atoms": 0.256, "formation_energy_eV_per_atom": -0.195, "structure_is_by_analogy": true}, {"formula": "Y", "share_of_atoms": 0.179}], "energy_above_that_mixture_meV_per_atom": 71}, "notes_on_the_results": {"notes": ["Through its 1 Te, Y1 shares corners with 8 Y (Y–Te–Y 66 to 140°). Through their 2 Te, Y2 and Y3 each share edges with 2 Y, and corners with 12 Y (Y–Te–Y 64 to 144°). Through its 4 Te, Y4 shares edges with 8 Y, and corners with 16 Y (Y–Te–Y 66 to 141°). That count leaves out Fe.", "The formation energy is relative to hcp Y (ferromagnetic in r²SCAN, unlike the real metal; the moments lower that metal by about 40 meV per Y atom), ferromagnetic bcc Fe and trigonal Te."]}, "run_times": {"relaxation_and_ground_state": ["The learned potential PET-OMat, first guess at the structure, which DFT may not use (24 atoms): 10 s on 4 vCPUs (Intel Xeon).", "r²SCAN single point (24 atoms, 16 k-points, spin-polarised): 1.7 min on 4 vCPUs (Intel Xeon).", "r²SCAN single point, 15 runs: from 18 s (24 atoms, 80 k-points, light settings) to 4.1 min (24 atoms, 140 k-points, spin-polarised) on 16 vCPUs, summing to 31 min.", "r²SCAN relaxation, 2 runs (24 atoms, 64 k-points, spin-polarised): 89 s (9 steps) and 3.5 min (6 steps) on 16 vCPUs.", "r²SCAN single point with band energies (24 atoms, 140 k-points, bands at 102 k-points, spin-polarised): 5.6 min on 16 vCPUs (Intel Xeon).", "r²SCAN single point with density of states (24 atoms, 30 k-points, 240-point k-mesh for the density of states, spin-polarised): 1.8 min on 16 vCPUs (Intel Xeon).", "r²SCAN+SOC single point with density of states (24 atoms, 30 k-points, 240-point k-mesh for the density of states): 4.2 min on 16 vCPUs (AMD EPYC).", "Together these used 13 vCPU-hours."]}}